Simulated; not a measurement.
{"material": "amorphous SiO₂/largely crystalline HfO₂ with an oxide layer of 75% Ag and 25% B", "family": "dipole layers between amorphous silica and largely crystalline hafnia", "design": {"dopant": "B", "codopant": "Ag", "share": 75}, "added_cations_1e14_per_cm2": {"Ag": 5.44, "B": 1.81}, "method": "Learned potentials made this structure. NEP89 quenched the two films, and PET-MAD relaxed them, and then, with every mass set to 25 u, melted the middle of the stack at 5000 K, held it at 3200 K for 4.5 ps, cooled it to 1400 K in 9 ps and then to 100 K, and relaxed it. r²SCAN at 500 eV (PAW, Γ point, dipole correction) then relaxed it for up to 12 steps, towards 0.12 eV/Å. Atoms tagged 0 stayed where the potentials put them, and those tagged 2 moved as one body. The undoped stacks' and crystalline oxides' values were calculated beforehand in the DFT code, with the same PAW files. A threshold shift is the vacuum step of a blank, which is the same stack with a layer of HfO₂, less this stack's.", "check_against_measurements": "This method missed its check: for six elements, differences between mean shifts were 0.32 V off, where 0.25 was allowed and predicting no change gives 0.44. That supports a large change's direction, and not its size. The other quantities are unchecked. No measured shift was compared for Ag. No measured shift was compared for B.", "limits": "There is no silicon channel, gate metal or fixed charge, and the layer was put at the interface by hand. The potentials have no explicit long-range electrostatics. PET-MAD's energies favour large dipoles more than r²SCAN's do, so it probably exaggerates differences between layers. The slab's free faces can set its gap. The melt's height is fixed by an assumed volume for each oxide, which the added thickness mostly repeats.", "note": "This is one small glass. Its step scatters from glass to glass by 0.6 to 1.2 V, depending on the layer, so only the mean of many is a prediction. A state's shares are as the DFT code divides it among the atoms, and another division would give other shares.", "zero_of_the_shifts": "The blank only adds HfO₂ to HfO₂, which should shift nothing, yet its vacuum step lies 0.26 ± 0.05 V from that of the stack with no layer, for an unknown cause. So the zero of these shifts is unsure by about that much, and those from the blank were mostly more negative than the measured ones.", "threshold_shift_of_all_cells_V": {"mean": -0.777, "standard_error": 0.094, "cells": 124, "mean_from_the_stack_with_no_layer": -0.51}, "r2SCAN": {"vacuum_step_hafnia_less_silica_eV": -2.489, "slab_gap_eV": 2.203, "highest_filled_state_shares": {"O": 0.49, "Si": 0.02, "Hf": 0.0, "Ag": 0.49, "B": 0.0}, "lowest_empty_state_shares": {"O": 0.33, "Si": 0.03, "Hf": 0.01, "Ag": 0.63, "B": 0.01}, "threshold_shift_V": 0.699, "largest_force_left_eV_per_angstrom": 1.599, "dopants": {"Ag": {"effective_coordination_number": 2.75, "oxygen_bond_angstrom": 2.284, "share_of_its_oxygens_on_Si": 0.75, "share_of_its_oxygens_on_Hf": 0.33}, "B": {"effective_coordination_number": 2.99, "oxygen_bond_angstrom": 1.372, "share_of_its_oxygens_on_Si": 0.67, "share_of_its_oxygens_on_Hf": 0.17}}, "Si_O_Si_bridges": 42, "oxygens_on_one_Si": 13, "O_O_bonds": 0}, "structure_from_the_learned_potentials": {"cell_angstrom": [10.5, 10.5, 29.0], "elements": "O O Si O Si O Si O O O O Si O Si O O Si O O O O O O Si O O O O Si O O O Si Si Si O O Si O O Si O Si O O Si Si O O Si O Si Si O Si Si O O O O O O O O O O O Si O O Si Si Hf O O Hf O Hf Hf O O O O O O Hf O Hf O O O O O Hf Hf O Hf Hf O O Hf Hf O O Hf Hf Hf O O Hf O Hf O O O O O O Hf Hf O O O Hf O Hf O O O O O O O O O O O O Hf O O O Hf Hf Ag B B Ag O O O O Ag O Ag Ag Ag O", "tags": "11100011000100101010111111001111011110100100110001010000101110011011010122222211221222221121222212211121121121211122221212121121112111112112112111111111111111", "positions_angstrom": [[4.439, 10.007, 15.43], [3.366, 5.646, 10.191], [0.805, 7.838, 11.588], [10.055, 2.446, 9.273], [4.059, 4.326, 6.323], [10.076, 6.903, 8.115], [3.387, 6.778, 11.345], [6.043, 5.152, 10.648], [9.13, 8.247, 6.236], [6.52, 6.773, 8.078], [8.006, 0.011, 6.168], [4.633, 9.308, 11.063], [5.602, 4.932, 6.257], [1.937, 6.441, 6.015], [1.091, 7.406, 10.043], [5.473, 0.71, 6.906], [6.65, 5.47, 15.347], [7.048, 4.171, 8.31], [5.092, 5.359, 15.928], [9.766, 10.467, 8.021], [9.206, 0.358, 10.56], [5.839, 8.461, 10.373], [4.45, 0.294, 10.371], [3.474, 1.432, 9.75], [1.611, 3.846, 9.804], [2.033, 6.93, 12.267], [3.003, 5.303, 5.477], [2.064, 6.485, 7.64], [10.33, 0.376, 11.781], [4.688, 1.435, 13.649], [0.222, 2.023, 11.734], [4.782, 6.497, 12.168], [3.913, 1.186, 6.75], [8.513, 6.661, 11.053], [7.287, 4.268, 9.972], [4.695, 9.552, 12.679], [1.183, 4.782, 16.069], [9.46, 9.825, 6.531], [8.624, 5.183, 10.369], [7.665, 1.368, 8.363], [1.809, 9.397, 6.272], [8.203, 7.719, 9.874], [6.841, 5.403, 7.254], [6.835, 9.361, 8.282], [0.697, 9.471, 11.52], [0.834, 2.5, 10.28], [6.793, 7.977, 9.137], [0.389, 10.054, 5.747], [3.007, 0.001, 6.04], [4.01, 10.455, 13.905], [3.948, 2.685, 6.031], [3.155, 4.274, 9.384], [1.074, 7.456, 8.476], [0.328, 6.162, 5.71], [9.141, 1.09, 9.037], [9.542, 6.713, 6.588], [2.39, 10.447, 13.761], [3.537, 4.511, 7.804], [4.029, 2.969, 9.955], [8.784, 8.333, 17.351], [9.829, 7.137, 11.893], [3.166, 1.264, 8.195], [1.465, 8.93, 7.835], [0.808, 10.359, 15.869], [3.424, 8.3, 10.727], [2.218, 7.992, 5.51], [10.194, 0.224, 13.414], [7.496, 8.381, 16.304], [8.254, 5.712, 6.475], [1.971, 1.312, 10.306], [6.946, 0.243, 7.412], [0.89, 9.963, 14.307], [9.794, 8.75, 23.086], [2.79, 2.253, 21.517], [8.039, 4.657, 23.512], [8.042, 0.843, 21.997], [9.788, 2.255, 21.514], [4.541, 0.843, 22.0], [4.556, 5.237, 17.884], [6.235, 0.81, 17.897], [2.79, 7.501, 21.5], [1.042, 9.895, 23.518], [7.95, 8.89, 19.583], [8.045, 9.899, 23.518], [9.792, 4.973, 21.698], [6.292, 8.752, 23.09], [6.29, 10.228, 21.708], [1.044, 6.088, 21.98], [7.7, 4.689, 16.293], [9.856, 6.126, 17.99], [4.538, 9.898, 23.523], [8.054, 1.002, 19.826], [9.797, 7.501, 21.498], [2.792, 3.506, 23.098], [6.291, 3.509, 23.093], [8.04, 2.213, 23.469], [2.734, 2.288, 19.402], [9.79, 3.507, 23.096], [9.793, 10.227, 21.702], [0.812, 8.8, 19.081], [4.49, 10.058, 17.455], [8.157, 4.939, 18.199], [4.543, 2.211, 23.474], [9.876, 3.667, 17.855], [6.242, 7.676, 19.382], [1.042, 0.842, 21.996], [9.811, 2.336, 19.356], [1.105, 6.337, 19.834], [1.042, 7.452, 23.456], [9.658, 7.613, 19.317], [1.042, 4.651, 23.514], [1.073, 4.915, 18.236], [5.72, 3.721, 18.391], [9.761, 0.748, 17.942], [6.292, 4.974, 21.692], [8.045, 7.459, 23.451], [6.287, 2.254, 21.513], [2.794, 4.971, 21.7], [2.732, 7.716, 19.25], [8.042, 6.092, 21.978], [2.708, 6.369, 17.742], [4.543, 4.655, 23.514], [8.071, 6.311, 19.882], [2.792, 8.75, 23.088], [4.52, 1.414, 19.923], [8.01, 10.275, 18.075], [1.038, 2.208, 23.471], [4.46, 6.344, 19.76], [2.948, 0.989, 17.79], [1.027, 3.511, 19.707], [6.294, 7.504, 21.499], [6.411, 6.232, 18.037], [1.116, 1.003, 19.721], [10.074, 4.614, 14.139], [2.755, 8.967, 17.521], [0.74, 8.362, 14.116], [4.545, 7.458, 23.451], [7.194, 7.108, 15.346], [6.349, 2.209, 19.424], [2.792, 10.226, 21.704], [3.009, 3.875, 18.2], [7.784, 9.894, 15.797], [4.542, 6.09, 21.979], [1.205, 10.364, 17.796], [9.394, 7.103, 14.366], [6.014, 6.07, 11.684], [0.352, 4.66, 15.112], [8.327, 3.62, 12.93], [6.263, 8.724, 17.398], [6.621, 4.808, 13.896], [7.211, 6.671, 12.059], [8.049, 3.464, 19.574], [1.864, 7.349, 15.738], [4.551, 8.892, 19.261], [6.749, 0.831, 14.563], [5.985, 2.103, 12.044], [4.878, 3.415, 14.551], [7.418, 2.872, 10.73]]}, "structure_after_r2SCAN": {"cell_angstrom": [10.5, 10.5, 29.0], "elements": "O O Si O Si O Si O O O O Si O Si O O Si O O O O O O Si O O O O Si O O O Si Si Si O O Si O O Si O Si O O Si Si O O Si O Si Si O Si Si O O O O O O O O O O O Si O O Si Si Hf O O Hf O Hf Hf O O O O O O Hf O Hf O O O O O Hf Hf O Hf Hf O O Hf Hf O O Hf Hf Hf O O Hf O Hf O O O O O O Hf Hf O O O Hf O Hf O O O O O O O O O O O O Hf O O O Hf Hf Ag B B Ag O O O O Ag O Ag Ag Ag O", "tags": "11100011000100101010111111001111011110100100110001010000101110011011010122222211221222221121222212211121121121211122221212121121112111112112112111111111111111", "positions_angstrom": [[4.277, 10.184, 15.201], [3.436, 5.626, 10.159], [0.83, 7.827, 11.658], [10.055, 2.446, 9.273], [4.059, 4.326, 6.323], [10.076, 6.903, 8.115], [3.501, 6.753, 11.309], [6.07, 5.068, 10.698], [9.13, 8.247, 6.236], [6.52, 6.773, 8.078], [8.006, 0.011, 6.168], [4.644, 9.297, 11.0], [5.602, 4.932, 6.257], [1.937, 6.441, 6.015], [1.141, 7.432, 10.052], [5.473, 0.71, 6.906], [6.24, 5.433, 14.705], [7.048, 4.171, 8.31], [4.692, 5.263, 15.284], [9.766, 10.467, 8.021], [9.099, 0.358, 10.522], [5.902, 8.499, 10.397], [4.459, 0.278, 10.309], [3.475, 1.419, 9.738], [1.634, 3.844, 9.805], [2.133, 6.846, 12.22], [3.003, 5.303, 5.477], [2.064, 6.485, 7.64], [10.283, 0.345, 11.637], [4.249, 1.564, 13.274], [0.208, 1.985, 11.693], [4.83, 6.514, 12.181], [3.913, 1.186, 6.75], [8.528, 6.596, 10.963], [7.26, 4.246, 9.956], [4.633, 9.594, 12.615], [1.096, 4.523, 15.442], [9.46, 9.825, 6.531], [8.633, 5.104, 10.302], [7.665, 1.368, 8.363], [1.809, 9.397, 6.272], [8.219, 7.687, 9.818], [6.841, 5.403, 7.254], [6.835, 9.361, 8.282], [0.7, 9.508, 11.357], [0.849, 2.5, 10.257], [6.793, 7.977, 9.137], [0.389, 10.054, 5.747], [3.007, 0.001, 6.04], [3.82, 10.551, 13.69], [3.948, 2.685, 6.031], [3.179, 4.268, 9.378], [1.074, 7.456, 8.476], [0.328, 6.162, 5.71], [9.141, 1.09, 9.037], [9.542, 6.713, 6.588], [2.192, 10.39, 13.609], [3.537, 4.511, 7.804], [4.043, 2.95, 9.957], [8.412, 8.138, 16.744], [9.88, 7.013, 11.752], [3.166, 1.264, 8.195], [1.465, 8.93, 7.835], [0.416, 9.749, 15.497], [3.467, 8.269, 10.659], [2.218, 7.992, 5.51], [9.972, 0.13, 13.233], [7.093, 8.288, 15.74], [8.254, 5.712, 6.475], [1.978, 1.315, 10.303], [6.946, 0.243, 7.412], [0.706, 9.761, 13.921], [9.508, 8.563, 22.439], [2.505, 2.066, 20.87], [7.754, 4.47, 22.866], [7.757, 0.655, 21.35], [9.503, 2.068, 20.867], [4.256, 0.655, 21.354], [4.232, 5.117, 17.285], [6.071, 0.737, 17.292], [2.505, 7.313, 20.854], [0.757, 9.707, 22.871], [7.705, 8.75, 18.993], [7.76, 9.712, 22.871], [9.507, 4.786, 21.051], [6.007, 8.564, 22.443], [6.005, 10.04, 21.061], [0.758, 5.901, 21.334], [7.279, 4.55, 15.573], [9.597, 6.0, 17.268], [4.253, 9.711, 22.876], [7.797, 0.878, 19.221], [9.512, 7.314, 20.851], [2.507, 3.319, 22.452], [6.006, 3.322, 22.447], [7.754, 2.026, 22.823], [2.425, 2.179, 18.778], [9.505, 3.32, 22.449], [9.508, 10.04, 21.055], [0.516, 8.63, 18.564], [4.225, 10.124, 17.185], [7.91, 4.827, 17.447], [4.258, 2.024, 22.827], [9.618, 3.532, 17.16], [5.987, 7.529, 18.758], [0.757, 0.654, 21.349], [9.514, 2.209, 18.704], [0.812, 6.157, 19.19], [0.756, 7.265, 22.809], [9.364, 7.446, 18.671], [0.757, 4.464, 22.867], [0.798, 4.776, 17.593], [5.249, 3.516, 17.808], [9.501, 0.643, 17.328], [6.007, 4.787, 21.046], [7.759, 7.271, 22.805], [6.002, 2.066, 20.866], [2.508, 4.784, 21.053], [2.47, 7.564, 18.656], [7.757, 5.904, 21.332], [2.425, 6.277, 17.087], [4.258, 4.468, 22.867], [7.816, 6.124, 19.21], [2.506, 8.562, 22.441], [4.222, 1.091, 19.172], [7.773, 10.144, 17.458], [0.752, 2.021, 22.824], [4.17, 6.169, 19.13], [2.536, 0.964, 17.163], [0.706, 3.369, 19.071], [6.008, 7.317, 20.853], [6.107, 6.054, 17.408], [0.816, 0.876, 19.163], [9.712, 4.494, 13.777], [2.559, 8.925, 17.13], [0.631, 8.198, 13.396], [4.26, 7.27, 22.805], [6.725, 7.032, 14.81], [6.073, 2.087, 18.791], [2.506, 10.038, 21.058], [2.681, 3.792, 17.634], [7.452, 9.78, 15.246], [4.257, 5.903, 21.332], [0.931, 10.184, 17.32], [9.141, 6.944, 14.017], [6.098, 5.776, 11.986], [0.141, 4.444, 14.604], [8.356, 3.186, 12.587], [5.933, 8.637, 16.895], [6.263, 4.888, 13.187], [7.329, 6.625, 12.05], [7.736, 3.338, 18.794], [2.033, 6.94, 14.765], [4.319, 8.725, 18.833], [7.006, 0.735, 13.688], [5.743, 2.259, 11.882], [4.174, 3.365, 14.311], [7.382, 2.788, 10.665]]}, "run_times": ["melt and quench of 2 cells with the learned potential PET-MAD, 64 runs (158 atoms): 3,214 to 6,331 s each on 4 vCPUs (AMD EPYC, Intel Xeon).", "r²SCAN relaxation, 126 runs (158 atoms): 135 to 856 s each on 16 vCPUs (AMD EPYC, Intel Xeon).", "HSE06 single point, 4 runs (158 atoms): 378 to 540 s each on 16 vCPUs (AMD EPYC)."]}